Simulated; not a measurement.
{"formula": "Sr2CuO2Br", "space_group": "R-3m", "property": "band gap under pressure", "method": {"name": "r²SCAN, from cells of slightly less and more volume with the shape and atoms relaxed, at 0 K", "program": "dft", "known_error": "In our tests of r²SCAN on nine mostly stiff crystals without moments, the gap's dE/d ln V was on average 1.0 eV from the measured one and its dE/dP 7 meV per GPa, though a soft crystal's error per GPa can be many times that."}, "notes": ["The remaining notes are on the crystal's structure and ground state.", "r²SCAN puts Cu's and Ag's filled d levels too high, so such a compound's gap is typically 0.8 to 1.5 eV too narrow, and can close."], "caution": "Some of these results are doubtful; see the notes after them.", "values": {"gap_slope_with_pressure_meV_per_GPa": null, "gap_slope_with_log_volume_eV": null, "least_direct_gap_slope_with_log_volume_eV": 0.11, "hydrostatic_bulk_modulus_GPa": 53.2}, "structure": {"cell": {"a": 4.043, "c": 28.322}, "sites": [["Sr", "6c", 0, 0, 0.2475], ["Cu", "3a", 0, 0, 0], ["O", "6c", 0, 0, 0.0633], ["Br", "3b", 0, 0, 0.5]], "relaxed_in": "r²SCAN", "starting_structure": "a measured one from the Crystallography Open Database"}, "ground_state": {"method": "r²SCAN", "program": "dft", "energy_above_hull_meV_per_atom": 0, "band_gap_eV": 2.85, "magnetic_order": "none"}, "notes_on_the_results": {"notes": ["With 2% less and more volume (steps of 0.02 in ln V), and the shape and atoms relaxed, the pressure changes by +1.12 and −1.01 GPa, which is a bulk modulus of 53.2 GPa. Each 1% of volume changes a by 0.31% and c by 0.37%.", "The r²SCAN gap changes by +26 meV when squeezed and by −65 meV when stretched. Those make no single slope, as the bottom of the conduction bands moves to another k-point when squeezed. The squeezed side alone gives a dE/d ln V of −1.29 eV and the stretched side −3.25, and neither counts as a result.", "The least direct gap changes by −3 meV when squeezed and by +2 meV when stretched, so its dE/d ln V is 0.11 eV and its dE/dP is −2.1 meV per GPa.", "A slope of under 1 eV in the volume is within the method's error, so even its sign is unsure."]}, "run_times": {"this_property": ["r²SCAN relaxation in a fixed cell, 5 runs (6 atoms, 392 k-points): from 10 s (1 step) to 18 s (4 steps) on 4 vCPUs (AMD EPYC), summing to 72 s.", "r²SCAN single point with band energies, 3 runs (6 atoms, 100 k-points): from 7 s (bands at 30 k-points) to 8 s (bands at 41 k-points) on 4 vCPUs (AMD EPYC), summing to 22 s.", "Together these used 6.3 vCPU-minutes."]}}